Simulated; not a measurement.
{"formula": "NaBS2", "space_group": "R-3c", "property": "surface energy and band edges", "of": {"face": "(0 0 0 1)", "termination": "NaBS2, with NaBS2 at 1.25 Å beneath it as cut"}, "method": {"name": "r²SCAN on a slab, with HSE06 for the band edges that are marked so", "program": "dft", "known_error": "In our tests on ten faces, ionisation energies were on average 0.4 eV off in HSE06 and 0.8 in r²SCAN, and up to 1.1 and 1.7 too low (MgO), and seven faces' affinities 0.3 and 0.4 eV off on average, and up to 0.9 and 1.2; the surface energy is untested."}, "notes": ["The cut breaks 12.2 Na–S (2.95 to 3.05 Å) bonds per nm², for the two new faces together.", "The slab is bare and stoichiometric. A learned potential (PET-OMat) chose its cut and starting positions, from which r²SCAN relaxed it, with its middle held. A reconstruction may have been missed.", "The remaining notes are on the crystal's structure and ground state.", "The gap in r²SCAN is typically 20 to 30% too narrow, by our tests."], "values": {"surface_energy_J_per_m2": 0.18, "ionisation_energy_eV": 5.44, "electron_affinity_eV": 2.6, "ionisation_energy_hse06_eV": 5.87, "electron_affinity_hse06_eV": 2.38, "gap_at_face_eV": 2.84, "tensile_surface_stress_averaged_over_directions_N_per_m": -0.2, "outer_atoms_move_out_from_slab_middle_A": {"Na": -0.38, "B": 0.19, "S": {"least": -0.01, "greatest": 0.29}}}, "structure": {"cell": {"a": 15.09, "c": 7.475}, "sites": [["Na", "18e", 0.4624, 0, 0.25], ["B", "18e", 0.1182, 0, 0.25], ["S", "18e", 0.2354, 0, 0.25], ["S", "18e", 0.8764, 0, 0.25]], "relaxed_in": "r²SCAN", "starting_structure": "a measured one from the Crystallography Open Database", "slab": {"atoms": 192, "thickness_A": 19.9, "surface_cell": {"a": 15.09, "b": 15.09, "gamma": 60.0}}}, "ground_state": {"method": "r²SCAN", "program": "dft", "energy_above_hull_meV_per_atom": 3, "magnetic_order": "none"}, "run_times": {"this_property": ["The learned potential PET-OMat, first guess at the structure, which DFT may not use (24 atoms): 10 s on 4 vCPUs (AMD EPYC).", "The learned potential PET-OMat, screening and relaxations of candidate slabs, 3 runs (at most 128 atoms): from 2.0 min (1 face) to 9.7 min (13 faces) on 16 vCPUs (AMD EPYC), summing to 15 min.", "r²SCAN relaxation in a fixed cell, 8 runs (cell with vacuum): from 19 s (48 atoms, 6 k-points, 5 steps) to 94 s (192 atoms, 4 k-points, 6 steps) on 16 vCPUs (AMD EPYC), summing to 5.0 min.", "r²SCAN single point, 10 runs (cell with vacuum): from 12 s (48 atoms, 4 k-points) to 42 s (192 atoms, 4 k-points) on 16 vCPUs (AMD EPYC), summing to 3.9 min.", "r²SCAN single point, 5 runs: from 14 s (24 atoms, 40 k-points) to 42 s (48 atoms, 4 k-points, cell with vacuum) on 4 vCPUs (AMD EPYC), summing to 2.0 min.", "r²SCAN single point with band energies, 4 runs (cell with vacuum): from 38 s (72 atoms, 9 k-points, bands at 17 k-points) to 1.9 min (192 atoms, 4 k-points, bands at 6 k-points) on 16 vCPUs (AMD EPYC), summing to 4.4 min.", "r²SCAN single point with band energies (24 atoms, 3×3×3 k-mesh, bands at 1 k-point): 8 s on 4 vCPUs (AMD EPYC).", "HSE06 single point with band energies (24 atoms, 3×3×3 k-mesh, bands at 2 k-points): 31 s on 16 vCPUs (AMD EPYC).", "HSE06 single point, 4 runs (cell with vacuum): from 55 s (48 atoms, 4 k-points) to 88 s (120 atoms, 1 k-point) on 16 vCPUs (AMD EPYC), summing to 4.4 min.", "Together these used 8.9 vCPU-hours.", "These runs were for 4 cuts of its faces together."]}}